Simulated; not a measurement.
{"formula": "Ba2LaTaO6", "space_group": "Fm-3m", "property": "band gap", "method": {"name": "HSE06, without phonons or spin–orbit coupling, but for the values that name the coupling", "program": "dft"}, "notes": ["The change that spin–orbit coupling makes to the gap is from HSE06 made self-consistent with it."], "structure": {"cell": {"a": 8.697}, "sites": [["Ba", "8c", 0.25, 0.25, 0.25], ["La", "4a", 0, 0, 0], ["Ta", "4b", 0.5, 0.5, 0.5], ["O", "24e", 0.2711, 0, 0]], "relaxed_in": "r²SCAN", "starting_structure": "a calculated one from the Open Quantum Materials Database"}, "values": {"band_gap_eV": 4.97, "gap_type": "direct", "valence_top_at": "Γ", "conduction_bottom_at": "Γ", "least_direct_gap_eV": 4.97, "band_gap_with_spin_orbit_eV": 4.91, "least_direct_gap_with_spin_orbit_eV": 4.91}, "ground_state": {"method": "r²SCAN", "program": "dft", "energy_above_hull_meV_per_atom": 24, "band_gap_eV": 4.06, "band_gap_with_spin_orbit_eV": 3.98, "magnetic_order": "none"}, "notes_on_the_results": {"notes": ["The remaining notes are on the crystal's structure and ground state.", "The crystal lies 24 meV per atom above another structure of this formula, one from the Materials Project in space group C2/m."], "on_the_method": {"known_error": "In our tests on 35 oxides of early transition metals to which it gave over 4 eV, HSE06's gap was always wider than the measured one, mostly an edge of absorption, by 1.0 eV on average."}}, "run_times": {"this_property": ["HSE06 single point with band energies (10 atoms, 3×3×3 k-mesh, bands at 4 k-points): 9 s on 16 vCPUs (AMD EPYC).", "HSE06 single point (10 atoms, 3×3×3 k-mesh): 7 s on 16 vCPUs (AMD EPYC).", "HSE06+SOC single point (10 atoms, 3×3×3 k-mesh): 31 s on 16 vCPUs (AMD EPYC).", "Together these used 13 vCPU-minutes."]}}